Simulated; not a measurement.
{"material": "amorphous SiO₂/largely crystalline HfO₂ with an oxide layer of Ce", "family": "dipole layers between amorphous silica and largely crystalline hafnia", "design": {"dopant": "Ce", "codopant": null, "share": 50}, "added_cations_1e14_per_cm2": {"Ce": 7.26}, "method": "Learned potentials made this structure. NEP89 quenched the two films, and PET-MAD relaxed them, and then, with every mass set to 25 u, melted the middle of the stack at 5000 K, held it at 3200 K for 4.5 ps, cooled it to 1400 K in 9 ps and then to 100 K, and relaxed it. r²SCAN at 500 eV (PAW, Γ point, dipole correction) then relaxed it for up to 12 steps, towards 0.12 eV/Å. Atoms tagged 0 stayed where the potentials put them, and those tagged 2 moved as one body. The undoped stacks' and crystalline oxides' values were calculated beforehand in the DFT code, with the same PAW files. A threshold shift is the vacuum step of a blank, which is the same stack with a layer of HfO₂, less this stack's.", "check_against_measurements": "This method missed its check: for six elements, differences between mean shifts were 0.32 V off, where 0.25 was allowed and predicting no change gives 0.44. That supports a large change's direction, and not its size. The other quantities are unchecked. No measured shift was compared for Ce.", "limits": "There is no silicon channel, gate metal or fixed charge, and the layer was put at the interface by hand. The potentials have no explicit long-range electrostatics. PET-MAD's energies favour large dipoles more than r²SCAN's do, so it probably exaggerates differences between layers. The slab's free faces can set its gap. The melt's height is fixed by an assumed volume for each oxide, which the added thickness mostly repeats.", "note": "This is one small glass. Its step scatters from glass to glass by 0.6 to 1.2 V, depending on the layer, so only the mean of many is a prediction. A state's shares are as the DFT code divides it among the atoms, and another division would give other shares.", "zero_of_the_shifts": "The blank only adds HfO₂ to HfO₂, which should shift nothing, yet its vacuum step lies 0.26 ± 0.05 V from that of the stack with no layer, for an unknown cause. So the zero of these shifts is unsure by about that much, and those from the blank were mostly more negative than the measured ones.", "threshold_shift_of_all_cells_V": {"mean": -0.481, "standard_error": 0.057, "cells": 124, "mean_from_the_stack_with_no_layer": -0.22}, "r2SCAN": {"vacuum_step_hafnia_less_silica_eV": 0.352, "slab_gap_eV": 0.814, "highest_filled_state_shares": {"O": 0.95, "Si": 0.0, "Hf": 0.04, "Ce": 0.0}, "lowest_empty_state_shares": {"O": 0.04, "Si": 0.0, "Hf": 0.0, "Ce": 0.96}, "threshold_shift_V": -1.628, "largest_force_left_eV_per_angstrom": 0.099, "dopants": {"Ce": {"effective_coordination_number": 4.71, "oxygen_bond_angstrom": 2.212, "share_of_its_oxygens_on_Si": 0.31, "share_of_its_oxygens_on_Hf": 0.48}}, "Si_O_Si_bridges": 43, "oxygens_on_one_Si": 9, "O_O_bonds": 0}, "structure_from_the_learned_potentials": {"cell_angstrom": [10.5, 10.5, 30.0], "elements": "O O O O O O Si O Si Si Si O O O O O Si Si Si O O O O O O Si Si Si O O O Si O O O O Si O O O O Si O O O O Si Si O O Si Si O O Si O O O O O Si Si Si Si O O O Si O O O Si O O Hf O O Hf Hf Hf O O O Hf O O O O Hf O O O Hf O O Hf O O O O Hf O Hf O O Hf O O O O O O Hf Hf Hf O Hf Hf O O O Hf Hf O Hf O O O Hf O Hf O O O O O O O O Hf Hf O O Hf Ce Ce O Ce O O Ce Ce O O O O O O Ce O Ce O O O O O O Ce", "tags": "010001100100101110101101100111011110100001101111011100001100000110101010222211121121122122122121222111221222211122111111122211121211212121222211111111111111111111111111", "positions_angstrom": [[2.609, 7.785, 8.46], [5.788, 5.82, 11.678], [5.663, 5.964, 8.676], [4.306, 8.141, 6.511], [8.296, 1.01, 6.348], [6.403, 8.477, 11.785], [8.579, 3.15, 11.087], [8.242, 5.737, 7.672], [5.286, 4.387, 8.61], [9.445, 7.1, 13.38], [10.488, 8.053, 6.625], [6.395, 3.799, 7.601], [10.469, 6.214, 12.444], [2.153, 3.563, 5.891], [5.214, 3.759, 10.079], [1.706, 10.084, 9.181], [1.258, 5.339, 12.032], [8.825, 5.439, 6.185], [1.344, 8.46, 9.176], [3.838, 4.085, 7.948], [3.692, 1.328, 9.289], [2.633, 6.226, 12.147], [0.274, 1.742, 6.181], [4.617, 3.568, 12.669], [3.932, 8.586, 11.3], [6.728, 1.001, 6.678], [0.624, 3.317, 6.426], [2.306, 0.857, 10.02], [7.632, 6.872, 10.038], [8.562, 1.651, 10.463], [6.477, 1.127, 8.306], [5.196, 0.566, 9.257], [10.294, 10.307, 10.997], [5.54, 0.26, 10.804], [8.543, 2.03, 18.588], [6.797, 8.0, 7.695], [0.411, 3.677, 9.563], [1.538, 8.068, 6.107], [9.853, 0.628, 8.376], [2.889, 5.972, 6.436], [6.051, 10.086, 6.254], [2.598, 7.854, 11.829], [0.836, 2.012, 9.902], [4.785, 4.361, 5.531], [1.359, 4.174, 13.178], [1.252, 4.648, 10.534], [0.017, 3.235, 13.612], [9.891, 0.896, 9.949], [9.567, 6.902, 5.887], [9.338, 3.939, 9.858], [5.17, 9.54, 11.874], [6.928, 6.98, 11.523], [9.976, 4.324, 5.856], [4.895, 9.647, 8.576], [7.15, 6.618, 8.489], [6.222, 2.207, 5.694], [2.425, 0.788, 11.607], [1.392, 7.959, 10.703], [7.487, 4.775, 5.422], [0.604, 3.731, 7.98], [3.409, 4.463, 6.414], [5.507, 8.925, 7.257], [6.265, 3.812, 5.98], [5.64, 4.19, 11.6], [2.099, 8.583, 13.157], [0.049, 7.833, 8.277], [9.66, 3.229, 12.247], [2.859, 7.511, 6.876], [7.952, 6.709, 12.778], [9.984, 9.557, 6.276], [1.632, 7.217, 18.705], [9.77, 0.587, 6.769], [8.912, 3.466, 22.564], [1.919, 8.717, 22.571], [7.162, 10.131, 23.049], [3.662, 1.071, 24.578], [7.199, 4.607, 20.87], [3.808, 0.548, 19.006], [1.997, 3.104, 20.495], [5.414, 2.218, 24.152], [0.193, 7.312, 20.824], [5.457, 4.583, 18.996], [3.668, 8.762, 24.529], [1.901, 3.641, 17.191], [6.219, 8.54, 16.04], [1.916, 5.995, 22.761], [7.165, 6.322, 24.573], [7.196, 7.366, 20.586], [7.164, 4.881, 23.048], [1.915, 3.467, 22.566], [4.89, 10.22, 13.299], [5.417, 3.464, 22.565], [3.664, 10.13, 23.052], [9.087, 7.119, 18.831], [8.914, 8.715, 22.567], [7.159, 5.897, 19.155], [0.166, 6.322, 24.575], [5.413, 0.744, 22.763], [7.165, 1.072, 24.574], [2.371, 2.118, 18.468], [0.164, 5.871, 19.404], [0.137, 4.543, 20.982], [8.913, 2.219, 24.149], [3.666, 3.513, 24.523], [3.694, 9.834, 20.846], [1.916, 7.466, 24.153], [1.915, 0.745, 22.763], [0.164, 1.073, 24.576], [3.666, 6.32, 24.574], [9.6, 3.768, 14.787], [7.537, 5.515, 17.103], [3.705, 4.582, 20.876], [0.164, 10.132, 23.052], [3.665, 4.881, 23.047], [8.969, 8.525, 20.418], [7.192, 2.043, 20.806], [5.418, 3.186, 20.444], [3.787, 5.8, 19.092], [8.773, 9.919, 18.907], [5.617, 5.023, 15.213], [5.491, 1.826, 18.87], [5.415, 7.467, 24.149], [1.914, 2.218, 24.151], [0.164, 8.763, 24.527], [5.389, 8.422, 20.41], [3.676, 2.004, 20.65], [3.893, 10.423, 16.966], [8.914, 0.742, 22.761], [1.869, 8.562, 20.409], [5.413, 8.716, 22.564], [7.123, 0.629, 19.34], [7.196, 9.862, 20.958], [5.415, 5.993, 22.759], [1.903, 4.574, 19.119], [7.162, 8.764, 24.524], [4.748, 7.266, 14.367], [7.164, 3.515, 24.525], [5.53, 9.817, 18.996], [0.162, 3.514, 24.522], [0.164, 4.882, 23.048], [8.915, 7.467, 24.152], [8.915, 5.994, 22.761], [0.207, 2.094, 20.27], [8.913, 3.151, 20.47], [3.68, 5.508, 14.938], [0.13, 0.632, 18.489], [3.585, 7.322, 20.485], [6.825, 6.802, 15.375], [9.71, 8.682, 13.255], [7.179, 3.627, 11.655], [0.558, 7.603, 16.626], [4.088, 9.204, 15.396], [2.423, 7.466, 15.714], [8.978, 4.574, 19.042], [0.655, 1.775, 13.757], [5.434, 7.046, 18.779], [1.974, 9.994, 18.955], [0.338, 5.18, 17.181], [3.271, 1.932, 13.654], [2.805, 3.279, 15.376], [8.996, 3.84, 16.88], [0.144, 9.827, 20.86], [9.361, 6.784, 14.961], [0.198, 2.49, 17.022], [2.551, 0.297, 14.505], [0.222, 9.562, 16.763], [3.332, 5.229, 17.124], [0.683, 10.177, 13.054]]}, "structure_after_r2SCAN": {"cell_angstrom": [10.5, 10.5, 30.0], "elements": "O O O O O O Si O Si Si Si O O O O O Si Si Si O O O O O O Si Si Si O O O Si O O O O Si O O O O Si O O O O Si Si O O Si Si O O Si O O O O O Si Si Si Si O O O Si O O O Si O O Hf O O Hf Hf Hf O O O Hf O O O O Hf O O O Hf O O Hf O O O O Hf O Hf O O Hf O O O O O O Hf Hf Hf O Hf Hf O O O Hf Hf O Hf O O O Hf O Hf O O O O O O O O Hf Hf O O Hf Ce Ce O Ce O O Ce Ce O O O O O O Ce O Ce O O O O O O Ce", "tags": "010001100100101110101101100111011110100001101111011100001100000110101010222211121121122122122121222111221222211122111111122211121211212121222211111111111111111111111111", "positions_angstrom": [[2.609, 7.785, 8.46], [5.949, 5.758, 11.637], [5.663, 5.964, 8.676], [4.306, 8.141, 6.511], [8.296, 1.01, 6.348], [6.631, 8.425, 11.703], [8.698, 3.043, 11.093], [8.242, 5.737, 7.672], [5.286, 4.387, 8.61], [9.685, 6.938, 13.248], [10.488, 8.053, 6.625], [6.395, 3.799, 7.601], [10.705, 6.117, 12.266], [2.153, 3.563, 5.891], [5.316, 3.716, 10.062], [1.725, 10.081, 9.054], [1.494, 5.236, 11.895], [8.825, 5.439, 6.185], [1.348, 8.469, 9.166], [3.838, 4.085, 7.948], [3.729, 1.336, 9.25], [2.87, 6.107, 11.864], [0.274, 1.742, 6.181], [4.774, 3.527, 12.643], [4.141, 8.472, 11.188], [6.728, 1.001, 6.678], [0.624, 3.317, 6.426], [2.348, 0.794, 9.953], [7.736, 6.815, 9.992], [8.632, 1.533, 10.51], [6.477, 1.127, 8.306], [5.216, 0.565, 9.241], [10.426, 10.214, 10.981], [5.623, 0.232, 10.766], [9.247, 1.353, 18.321], [6.797, 8.0, 7.695], [0.462, 3.585, 9.548], [1.538, 8.068, 6.107], [9.853, 0.628, 8.376], [2.889, 5.972, 6.436], [6.051, 10.086, 6.254], [2.802, 7.74, 11.706], [0.914, 1.933, 9.889], [4.785, 4.361, 5.531], [1.633, 4.09, 13.039], [1.394, 4.542, 10.418], [0.366, 3.071, 13.433], [9.956, 0.793, 9.962], [9.567, 6.902, 5.887], [9.39, 3.838, 9.836], [5.362, 9.428, 11.76], [7.103, 6.898, 11.503], [9.976, 4.324, 5.856], [4.895, 9.647, 8.576], [7.15, 6.618, 8.489], [6.222, 2.207, 5.694], [2.591, 0.552, 11.504], [1.516, 8.02, 10.703], [7.487, 4.775, 5.422], [0.604, 3.731, 7.98], [3.409, 4.463, 6.414], [5.507, 8.925, 7.257], [6.265, 3.812, 5.98], [5.793, 4.136, 11.572], [2.373, 8.335, 13.123], [0.049, 7.833, 8.277], [9.878, 3.114, 12.156], [2.859, 7.511, 6.876], [8.176, 6.566, 12.684], [9.984, 9.557, 6.276], [2.161, 6.69, 18.408], [9.77, 0.587, 6.769], [9.666, 2.682, 22.307], [2.673, 7.933, 22.314], [7.916, 9.347, 22.792], [4.416, 0.287, 24.321], [7.934, 3.836, 20.628], [4.528, -0.1, 18.792], [2.73, 2.432, 20.228], [6.168, 1.434, 23.895], [0.917, 6.574, 20.622], [6.243, 3.853, 18.741], [4.422, 7.978, 24.272], [2.539, 3.083, 16.979], [6.628, 8.17, 15.932], [2.669, 5.211, 22.504], [7.919, 5.538, 24.316], [7.93, 6.634, 20.355], [7.918, 4.096, 22.791], [2.669, 2.683, 22.31], [5.107, 10.063, 13.209], [6.171, 2.68, 22.308], [4.417, 9.346, 22.796], [9.823, 6.458, 18.566], [9.668, 7.931, 22.31], [7.906, 5.178, 18.966], [0.919, 5.537, 24.319], [6.166, -0.041, 22.507], [7.918, 0.288, 24.317], [3.086, 1.555, 18.225], [0.889, 5.192, 19.199], [0.9, 3.78, 20.722], [9.667, 1.434, 23.892], [4.419, 2.729, 24.266], [4.423, 9.082, 20.595], [2.67, 6.682, 23.896], [2.668, -0.039, 22.506], [0.917, 0.289, 24.319], [4.42, 5.536, 24.317], [9.985, 3.511, 14.662], [8.251, 4.885, 16.907], [4.472, 3.828, 20.601], [0.918, 9.348, 22.795], [4.418, 4.096, 22.79], [9.703, 7.828, 20.175], [7.947, 1.276, 20.557], [6.177, 2.444, 20.206], [4.599, 5.046, 18.829], [9.525, 9.23, 18.633], [6.154, 4.657, 14.994], [6.244, 1.133, 18.614], [6.169, 6.683, 23.892], [2.668, 1.434, 23.894], [0.917, 7.979, 24.27], [6.11, 7.707, 20.141], [4.403, 1.277, 20.397], [4.5, 10.033, 16.715], [9.668, -0.042, 22.504], [2.588, 7.886, 20.144], [6.166, 7.931, 22.308], [7.854, -0.102, 19.076], [7.929, 9.109, 20.671], [6.169, 5.208, 22.502], [2.637, 3.998, 18.899], [7.916, 7.98, 24.267], [5.232, 6.936, 14.199], [7.918, 2.731, 24.268], [6.218, 9.124, 18.737], [0.915, 2.73, 24.266], [0.918, 4.098, 22.792], [9.669, 6.683, 23.895], [9.669, 5.21, 22.504], [0.944, 1.375, 19.966], [9.655, 2.409, 20.238], [4.181, 5.111, 14.679], [0.869, -0.016, 18.175], [4.293, 6.598, 20.116], [7.297, 6.39, 15.424], [9.895, 8.529, 13.156], [7.312, 3.538, 11.67], [1.018, 6.972, 16.468], [4.464, 8.736, 15.217], [2.918, 6.869, 15.478], [9.708, 3.9, 18.853], [1.028, 1.62, 13.491], [6.218, 6.341, 18.48], [2.706, 9.367, 18.707], [1.001, 4.557, 16.96], [3.647, 1.542, 13.473], [3.283, 2.879, 15.077], [9.604, 3.16, 16.744], [0.877, 9.095, 20.591], [9.72, 6.53, 14.798], [0.879, 1.882, 16.734], [2.798, 0.02, 14.401], [0.897, 9.002, 16.424], [4.022, 4.63, 16.888], [0.937, 9.948, 13.068]]}, "run_times": ["melt and quench of 2 cells with the learned potential PET-MAD, 64 runs (168 atoms): 2,114 to 5,692 s each on 4 vCPUs (AMD EPYC, Intel Xeon).", "r²SCAN relaxation, 128 runs (168 atoms): 595 to 18,327 s each on 16 vCPUs (AMD EPYC, Intel Xeon).", "HSE06 single point, 4 runs (168 atoms): 548 to 1,435 s each on 16 vCPUs (AMD EPYC, Intel Xeon)."]}